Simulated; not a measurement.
{"formula": "BaAl2Ge2O8", "space_group": "C2/c", "property": "spin–orbit splittings at the band edges", "method": {"name": "r²SCAN with spin–orbit coupling", "program": "dft", "known_error": "In our tests on 11 semiconductors with no atom heavier than tellurium, r²SCAN's split-off energies were typically 5% under the measured ones (in Carrier and Wei, arXiv:cond-mat/0403409), while its gaps are usually too narrow, and its spin splittings have had only one test against measurement (Sakano et al., arXiv:1205.3005)."}, "notes": ["The bands, and so the gap, were made self-consistent with spin–orbit coupling, with no atom moved.", "The crystal has an inversion, which with time reversal keeps every level twofold, so no band's spins are split.", "Coordinates of k are in the reciprocal axes of the conventional cell.", "The remaining notes are on the crystal's structure and ground state.", "A real form can lie above another if it is made at high pressure or temperature. DFT can also misrank two forms, as r²SCAN puts rutile above anatase, and hcp Co above bcc.", "The gap in r²SCAN is typically 20 to 30% too narrow, by our tests."], "structure": {"cell": {"a": 13.64, "b": 13.405, "c": 8.829, "beta": 100.95}, "sites": [["Ba", "8f", 0.1843, 0.2497, 0.2112], ["Al", "8f", 0.0769, 0.1308, 0.5255], ["Al", "8f", 0.1367, 0.4305, 0.8914], ["Ge", "8f", 0.0769, 0.3677, 0.5228], ["Ge", "8f", 0.1389, 0.0693, 0.8946], ["O", "8f", 0.0518, 0.3742, 0.9916], ["O", "8f", 0.0524, 0.1238, 0.9919], ["O", "8f", 0.1053, 0.2489, 0.4606], ["O", "8f", 0.1226, 0.4408, 0.3889], ["O", "8f", 0.1267, 0.059, 0.3921], ["O", "8f", 0.142, 0.1192, 0.7142], ["O", "8f", 0.1425, 0.3809, 0.7107], ["O", "8f", 0.249, 0.3826, 0.9987]], "relaxed_in": "r²SCAN", "starting_structure": "a measured one from the Crystallography Open Database"}, "values": {"r²SCAN_gap_without_the_coupling_eV": 4.76, "r²SCAN_gap_with_the_coupling_eV": 4.76, "valence_top_at": "near k = (0.58, 0, −0.37)", "conduction_bottom_at": "Γ", "valence_spin_splitting_meV": 0, "valence_spin_splitting_coefficient_α_eV_Å": 0, "conduction_spin_splitting_meV": 0, "conduction_spin_splitting_coefficient_α_eV_Å": 0}, "ground_state": {"method": "r²SCAN", "program": "dft", "energy_above_hull_meV_per_atom": 8, "magnetic_order": "none"}, "notes_on_the_results": {"notes": ["Without the coupling, neither edge is a threefold level that lies clear of the other bands, so no split-off energy is given.", "The remaining notes are on the crystal's structure and ground state.", "The crystal lies 8 meV per atom above another structure of this formula, one built by analogy with a form of BaAl₂Si₂O₈, in space group P2_1/c."]}, "run_times": {"this_property": ["r²SCAN+SOC single point with band energies (52 atoms, 12 k-points, with a search for the band edges over many further k-points): 52 s on 16 vCPUs (AMD EPYC)."]}}